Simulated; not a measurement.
{"formula": "YIrSi3", "space_group": "I4mm", "property": "Seebeck coefficient against doping and temperature", "of": {"carriers": "electrons"}, "method": {"name": "Boltzmann equation at a constant relaxation time, on r²SCAN's bands with spin–orbit coupling", "program": "The DFT code and BoltzTraP2 26.3.1", "known_error": "In our tests on six undoped semimetals at 300 K, it had the wrong sign in four, and missed the measured coefficients by 9 to 177 μV/K. In later tests with the DFT code on ScAs and WSi₂, whose bands overlap by over 1 eV, it had the right signs, and missed their small coefficients by up to 7 μV/K. Our only test on a doped crystal whose bands overlap by over 0.1 eV in r²SCAN was Cu₃SbSe₄, which is really a semiconductor, and there it missed measured coefficients by up to 340 μV/K."}, "notes": ["Each mass is that of one parabolic band with as many electrons and the same conductivity or Seebeck coefficient. Those are of the electrons alone, and count the undoped crystal's own among them.", "The values without an axis are for grains of all orientations side by side.", "While one sign of carrier conducts, the coefficient depends on how the relaxation time changes with energy, and not on its length. The second set of values has scattering in proportion to the density of states, which in doped crystals missed measurements by more, nearly always falling short, and sometimes had the wrong sign. Among undoped semimetals it had the measured sign in CoSi, NbP, NbAs, TaAs and ScAs, but on r²SCAN's bands not in Fe₂VAl.", "Doping only moves the Fermi level in the static crystal's bands, which is crude at 10²¹ per cm³. Phonon drag and polarons are left out, and whether the crystal can be so doped or so heated isn't calculated."], "caution": "Some of these results are doubtful; see the notes after them.", "values": {"net_doping_per_cm3": [1e+18, 1e+19, 1e+20, 1e+21], "seebeck_coefficient_microvolt_per_K": {"300 K": [2, 2, 2, 1], "600 K": [3, 3, 3, 2], "900 K": [4, 4, 4, 3]}, "seebeck_coefficient_with_scattering_by_density_of_states_microvolt_per_K": {"300 K": [8, 8, 8, 4], "600 K": [11, 11, 11, 12], "900 K": [14, 14, 14, 16]}, "seebeck_coefficient_by_axis_microvolt_per_K": {"a": {"300 K": [1, 1, 1, 0], "600 K": [1, 1, 1, -1], "900 K": [0, 0, 0, -2]}, "c": {"300 K": [4, 4, 4, 4], "600 K": [8, 8, 8, 9], "900 K": [12, 12, 12, 14]}}, "conductivity_over_relaxation_time_1e18_per_ohm_m_s": {"300 K": [340, 340, 340, 330], "600 K": [340, 340, 340, 330], "900 K": [340, 340, 340, 330]}, "conductivity_over_relaxation_time_by_axis_1e18_per_ohm_m_s": {"a": {"300 K": [330, 330, 330, 330], "600 K": [340, 340, 340, 330], "900 K": [340, 340, 340, 340]}, "c": {"300 K": [340, 340, 340, 330], "600 K": [340, 340, 340, 330], "900 K": [340, 340, 340, 330]}}, "undoped_seebeck_coefficient_microvolt_per_K": {"300 K": 2, "600 K": 3, "900 K": 4}, "undoped_seebeck_coefficient_with_scattering_by_density_of_states_microvolt_per_K": {"300 K": 8, "600 K": 11, "900 K": 14}, "undoped_seebeck_coefficient_by_axis_microvolt_per_K": {"a": {"300 K": 1, "600 K": 1, "900 K": 0}, "c": {"300 K": 4, "600 K": 8, "900 K": 12}}, "undoped_conductivity_over_relaxation_time_1e18_per_ohm_m_s": {"300 K": 340, "600 K": 340, "900 K": 340}, "undoped_conductivity_over_relaxation_time_by_axis_1e18_per_ohm_m_s": {"a": {"300 K": 330, "600 K": 340, "900 K": 340}, "c": {"300 K": 340, "600 K": 340, "900 K": 340}}, "undoped_carriers_of_each_sign_per_cm3": {"300 K": 3.4e+21, "600 K": 3.4e+21, "900 K": 3.5e+21}, "fermi_level_above_the_conduction_band_bottom_eV": {"300 K": [1.24, 1.24, 1.25, 1.31], "600 K": [1.24, 1.24, 1.25, 1.31], "900 K": [1.24, 1.24, 1.24, 1.3]}, "conductivity_mass_in_electron_masses": {"300 K": [0.5, 0.5, 0.51, 0.54], "600 K": [0.51, 0.51, 0.51, 0.55], "900 K": [0.51, 0.51, 0.52, 0.55]}, "seebeck_mass_in_electron_masses": {"300 K": [0.68, 0.68, 0.69, 0.72], "600 K": [0.68, 0.68, 0.68, 0.71], "900 K": [0.68, 0.68, 0.69, 0.71]}, "overlap_of_these_bands_eV": 1.92}, "structure": {"cell": {"a": 4.173, "c": 9.785}, "sites": [["Y", "2a", 0, 0, 0], ["Ir", "2a", 0, 0, 0.3452], ["Si", "2a", 0, 0, 0.5826], ["Si", "4b", 0, 0.5, 0.2329]], "relaxed_in": "r²SCAN", "starting_structure": "a calculated one from the Materials Project"}, "ground_state": {"method": "r²SCAN", "program": "dft", "energy_above_hull_meV_per_atom": 5, "magnetic_order": "none"}, "notes_on_the_results": {"notes": ["The undoped crystal's own electrons and holes change the coefficient by 10 μV/K or more up to 10²¹ per cm³ at 300 K, up to 10²¹ at 600 K and up to 10²¹ at 900 K, and the second set's often at heavier doping and lower temperature too. Those values, of which some even have their sign reversed, hang on the overlap, and on giving electrons and holes the same relaxation time. HSE06 gives these bands no gap.", "The bands have an overlap of 1.92 eV, against an overlap of 1.90 eV without spin–orbit coupling. A narrow gap or an overlap can change much with the method, and these results with it.", "Within 0.3 eV of their bottom, the conduction bands have minima at a point near k = (0.27, 0, 0) (4 valleys, with one spin). Here k is in the reciprocal axes of the conventional cell. Valleys with a barrier of under 15 meV between them count as one. Where the coupling parts the spins, a valley that is named for a point may lie beside it.", "BoltzTraP2 interpolated the bands from 820 k-points that symmetry leaves distinct, and misses further points in and around the overlap by about 4 meV.", "If the real crystal has a gap, even HSE06 may leave it too narrow or closed, since the structure was relaxed without one, which can move the bonds that set it.", "The undoped values hang on the overlap, and the coefficient above all on the assumption that electrons and holes have the same relaxation time.", "No doping that was calculated gives the coefficient the carriers' own sign, so they have no power factor."]}, "run_times": {"this_property": ["r²SCAN+SOC single point with band energies, 4 runs (5 atoms, 600 k-points): from 12 s (bands at 60 k-points) to 24 s (bands at 277 k-points) on 16 vCPUs (AMD EPYC), summing to 79 s.", "BoltzTraP2, band interpolation and Boltzmann transport (5 atoms, 12 bands, 820 irreducible k-points): 44 s on 4 vCPUs (Intel Xeon).", "BoltzTraP2, band interpolation and search for valleys (5 atoms, 12 bands, 820 irreducible k-points): 38 s on 4 vCPUs (Intel Xeon).", "Together these used 27 vCPU-minutes."]}}